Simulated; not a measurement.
{"property": "binding energies and charge levels of a defect pair", "host": "monoclinic HfO₂", "formula": "HfO2", "space_group": "P2_1/c", "defect": "Ca on a site of Hf next to S on a site of O", "symbol": "Ca_Hf–S_O", "method": "The defects' values and the gaps are calculated by DFT, and not measured. The main ones are the hybrid HSE06's, with PBE0's and r²SCAN's beside them where those were obtained. The program is the DFT code, a plane-wave PAW code, at 420 eV, with one mean-value k-point in each supercell. In every functional the cell is held at r²SCAN's lattice, and the host's sites and the distances between them are r²SCAN's. At each charge r²SCAN relaxed many starts in the small cell (sites, bonds made or broken, spins and random moves), and the best of those in the main cell. HSE06 then relaxed the best few at the charges that might be stable, with further starts where a carrier might settle on one atom. PBE0, whose gap is wider, relaxed HSE06's lowest states again. Charged cells have Kumagai and Oba's correction (Phys. Rev. B 89, 195205), by our own code, with the static permittivity. Band edges are the perfect crystal's in the same functional, a hybrid's from a coarse mesh plus r²SCAN's change to a fine one, and they aren't shifted to the measured gap. As a check of the size, r²SCAN's lowest structures were relaxed again in the large cell. There is no spin–orbit coupling, dispersion term or vibrational energy. Each run's spin is collinear and fixed. Open shells with no net spin were tried only on dangling bonds in a covalent crystal, or where some moments had turned over by themselves. Holes on separate anions were mostly tried only with parallel spins, so their net spin is undecided.", "known_error": "Against 60 measured levels of pairs, most of them in Si and none a deep one in an oxide, this method's HSE06 missed by 0.09 eV on average and by at most 0.42, so close levels or spins may be in the wrong order, and 14 of the 60 came out metastable or at or beyond a band's edge. Against 18 measured binding energies HSE06 missed by 0.21 eV on average and by at most 0.74, nearly always binding too strongly. Other functionals' values weren't checked against measurements. Levels in wide-gap oxides and nitrides are probably less sure, since they move with the share of exact exchange. The large cell moved about 95% of r²SCAN's levels and bindings by 0.09 eV or less, though it tends to move a layered host's further. Searching 61 defects again, with three times the random moves, found a lower state in HSE06 for 5 of them, by 0.2 to 0.5 eV, and at 7 of 183 stable charges.", "definitions": "The two parts are nearest neighbours of their kinds of site, and an interstitial lies beside its partner or on an atom beside it. A binding energy is the separate parts' energy less the pair's, so it's positive where they attract. At a fixed charge the parts share it in the cheapest way that their counted states allow, which may leave a hole (h⁺) or an electron (e⁻) to the crystal. At a given Fermi level each has its own stable charge, and electrons come and go at that level. A neutral defect is the lowest of its neutral state and its charged ones with their carriers given to the crystal, at the band's edge or self-trapped. Each charge has the lowest sites, shape and spin that were found for it, so a level may join states on unlike sites. Levels are thermodynamic. Stable charges, structures and unlabelled values are HSE06's. A level at or just beyond an edge is of a localised state, and may lie inside the real gap, above all where HSE06's is too narrow. Another functional's values are for the same charges, from its own valence band, and may lie outside its own gap. They're left out where no such state was obtained in it, or its lowest isn't counted. A state isn't counted if a carrier has over 30% of its weight spread on the far half of the atoms, so shallow, hydrogen-like levels are missing, and such a donor or acceptor shows as charged across the gap. Nor is one in which the host breaks down at an extreme charge, by joining its anions with more holes than the parts bring or by further atoms leaving their sites, though most that have a milder charge's shape do count, as do most pairs with v_O at +2. Such states weren't searched in full. A state's energy is its cell's less the perfect cell's, with its electrons exchanged at the valence band's top and no reservoir for its atoms. Its nearest atoms are in Å from its middle. An atom's moment is the spin in its share of the cell, which can be a neighbour's dangling bond's. A small v is a vacancy.", "notes_with_values_in_HSE06_unless_they_name_another_method": ["Some of these results are doubtful; see the notes after them."], "band_gap_eV": {"HSE06": 5.69, "PBE0": 6.45, "r2SCAN": 4.59}, "binding_energies": {"at_fixed_charge": [{"reaction": "Ca_Hf(0) + S_O(+6) → Ca_Hf–S_O(+6)", "doubt": "Undecided, since in HSE06 it would move by -1.1 eV with the rearranged states that aren't counted.", "binding_eV": {"HSE06": 1.85, "PBE0": 1.85, "r2SCAN": 1.81, "r2SCAN_in_the_large_cell": 1.75}}, {"reaction": "Ca_Hf(0) + S_O(+4) → Ca_Hf–S_O(+4)", "doubt": "Undecided, since in HSE06 it would move by -1.0 eV with the rearranged states that aren't counted.", "binding_eV": {"HSE06": 3.1, "PBE0": 3.11, "r2SCAN": 3.05, "r2SCAN_in_the_large_cell": 3.1}}, {"reaction": "Ca_Hf(-2) + S_O(+4) → Ca_Hf–S_O(+2)", "binding_eV": {"HSE06": 2.73, "PBE0": 2.74, "r2SCAN": 2.64, "r2SCAN_in_the_large_cell": 2.59}}, {"reaction": "Ca_Hf(-2) + S_O(+2) → Ca_Hf–S_O(0)", "binding_eV": {"HSE06": 1.76, "PBE0": 1.76, "r2SCAN": 1.67, "r2SCAN_in_the_large_cell": 1.7}}, {"reaction": "Ca_Hf(-2) + S_O(0) → Ca_Hf–S_O(-2)", "binding_eV": {"HSE06": 0.37, "PBE0": 0.38, "r2SCAN": 0.35, "r2SCAN_in_the_large_cell": 0.38}}], "by_fermi_level_in_HSE06": [{"fermi_level": "the host's own trapped hole's", "reaction": "Ca_Hf(0) + S_O(+8) + 2 e⁻ → Ca_Hf–S_O(+6)", "doubt": "Undecided, since in HSE06 it would move by -1.6 eV with the rearranged states that aren't counted.", "binding_eV": {"HSE06": 1.23}}, {"fermi_level": "mid-gap", "reaction": "Ca_Hf(-2) + S_O(0) → Ca_Hf–S_O(-2)", "binding_eV": {"HSE06": 0.37}}, {"fermi_level": "the conduction band's bottom", "reaction": "Ca_Hf(-2) + S_O(-1) → Ca_Hf–S_O(-2) + e⁻", "binding_eV": {"HSE06": 0.26}}], "between_neutral_defects_in_HSE06": {"binding_eV": {"HSE06": 3.37}, "with_their_carriers_in_the_crystal": []}}, "stable_charges_in_HSE06": [6, 4, 2, 0, -2], "charge_transition_levels": [{"transition": "(+6/+4)", "above_valence_band_eV": {"HSE06": 0.39, "PBE0": 0.77, "r2SCAN": -0.4, "r2SCAN_in_the_large_cell": -0.44}, "below_conduction_band_in_HSE06_eV": 5.3}, {"transition": "(+4/+2)", "above_valence_band_eV": {"HSE06": 1.4, "PBE0": 1.79, "r2SCAN": 0.6, "r2SCAN_in_the_large_cell": 0.66}, "below_conduction_band_in_HSE06_eV": 4.28}, {"transition": "(+2/0)", "above_valence_band_eV": {"HSE06": 1.95, "PBE0": 2.33, "r2SCAN": 1.15, "r2SCAN_in_the_large_cell": 1.14}, "below_conduction_band_in_HSE06_eV": 3.74}, {"transition": "(0/-2)", "above_valence_band_eV": {"HSE06": 2.72, "PBE0": 3.1, "r2SCAN": 1.89, "r2SCAN_in_the_large_cell": 1.89}, "below_conduction_band_in_HSE06_eV": 2.97}], "levels_of_metastable_charges_between": [{"transition": "(+6/+5)", "above_valence_band_eV": {"HSE06": 0.77, "r2SCAN": -0.23}, "below_conduction_band_in_HSE06_eV": 4.92}, {"transition": "(+5/+4)", "above_valence_band_eV": {"HSE06": 0.02, "r2SCAN": -0.57}, "below_conduction_band_in_HSE06_eV": 5.67}, {"transition": "(+4/+3)", "above_valence_band_eV": {"HSE06": 1.88, "r2SCAN": 0.88}, "below_conduction_band_in_HSE06_eV": 3.81}, {"transition": "(+3/+2)", "above_valence_band_eV": {"HSE06": 0.93, "r2SCAN": 0.32}, "below_conduction_band_in_HSE06_eV": 4.76}, {"transition": "(+2/+1)", "above_valence_band_eV": {"HSE06": 2.36, "r2SCAN": 1.4}, "below_conduction_band_in_HSE06_eV": 3.33}, {"transition": "(+1/0)", "above_valence_band_eV": {"HSE06": 1.54, "r2SCAN": 0.91}, "below_conduction_band_in_HSE06_eV": 4.15}, {"transition": "(0/-1)", "above_valence_band_eV": {"HSE06": 3.2, "r2SCAN": 2.23}, "below_conduction_band_in_HSE06_eV": 2.49}, {"transition": "(-1/-2)", "above_valence_band_eV": {"HSE06": 2.23, "r2SCAN": 1.54}, "below_conduction_band_in_HSE06_eV": 3.45}], "parts_alone": {"Ca_Hf": {"stable_charges_in_HSE06": [0, -2], "charge_transition_levels": [{"transition": "(0/-2)", "above_valence_band_eV": {"HSE06": 1.22, "PBE0": 1.6, "r2SCAN": 0.4, "r2SCAN_in_the_large_cell": 0.41}, "below_conduction_band_in_HSE06_eV": 4.47}], "levels_of_metastable_charges_between": [{"transition": "(0/-1)", "above_valence_band_eV": {"HSE06": 1.55, "PBE0": 1.93, "r2SCAN": 0.52, "r2SCAN_in_the_large_cell": 0.55}, "below_conduction_band_in_HSE06_eV": 4.13}, {"transition": "(-1/-2)", "above_valence_band_eV": {"HSE06": 0.89, "PBE0": 1.27, "r2SCAN": 0.27, "r2SCAN_in_the_large_cell": 0.26}, "below_conduction_band_in_HSE06_eV": 4.8}]}, "S_O": {"stable_charges_in_HSE06": [8, 6, 4, 2, 0, -1], "charge_transition_levels": [{"transition": "(+8/+6)", "above_valence_band_eV": {"HSE06": 0.42, "PBE0": 0.8, "r2SCAN": -0.34, "r2SCAN_in_the_large_cell": -0.28}, "below_conduction_band_in_HSE06_eV": 5.27}, {"transition": "(+6/+4)", "above_valence_band_eV": {"HSE06": 1.02, "PBE0": 1.39, "r2SCAN": 0.22, "r2SCAN_in_the_large_cell": 0.23}, "below_conduction_band_in_HSE06_eV": 4.67}, {"transition": "(+4/+2)", "above_valence_band_eV": {"HSE06": 1.46, "PBE0": 1.84, "r2SCAN": 0.67, "r2SCAN_in_the_large_cell": 0.69}, "below_conduction_band_in_HSE06_eV": 4.22}, {"transition": "(+2/0)", "above_valence_band_eV": {"HSE06": 2.02, "PBE0": 2.41, "r2SCAN": 1.23, "r2SCAN_in_the_large_cell": 1.24}, "below_conduction_band_in_HSE06_eV": 3.66}, {"transition": "(0/-1)", "above_valence_band_eV": {"HSE06": 5.57, "PBE0": 5.98, "r2SCAN": 4.71}, "below_conduction_band_in_HSE06_eV": 0.12}], "levels_of_metastable_charges_between": [{"transition": "(+8/+7)", "above_valence_band_eV": {"HSE06": 1.33, "r2SCAN": 0.43}, "below_conduction_band_in_HSE06_eV": 4.35}, {"transition": "(+6/+5)", "above_valence_band_eV": {"HSE06": 1.72, "r2SCAN": 0.73}, "below_conduction_band_in_HSE06_eV": 3.97}, {"transition": "(+5/+4)", "above_valence_band_eV": {"HSE06": 0.32, "r2SCAN": -0.29}, "below_conduction_band_in_HSE06_eV": 5.37}, {"transition": "(+4/+3)", "above_valence_band_eV": {"HSE06": 2.04, "PBE0": 2.42, "r2SCAN": 1.09, "r2SCAN_in_the_large_cell": 1.15}, "below_conduction_band_in_HSE06_eV": 3.64}, {"transition": "(+3/+2)", "above_valence_band_eV": {"HSE06": 0.88, "PBE0": 1.25, "r2SCAN": 0.25, "r2SCAN_in_the_large_cell": 0.24}, "below_conduction_band_in_HSE06_eV": 4.8}, {"transition": "(+2/+1)", "above_valence_band_eV": {"HSE06": 2.51, "PBE0": 2.9, "r2SCAN": 1.58, "r2SCAN_in_the_large_cell": 1.61}, "below_conduction_band_in_HSE06_eV": 3.18}, {"transition": "(+1/0)", "above_valence_band_eV": {"HSE06": 1.54, "PBE0": 1.92, "r2SCAN": 0.88, "r2SCAN_in_the_large_cell": 0.87}, "below_conduction_band_in_HSE06_eV": 4.15}]}}, "states": [{"method": "HSE06", "charge": 6, "stable_for_fermi_levels_eV": [0.0, 0.39], "net_spin_μB": 0, "structure": "One S lies between the sites, with 4 O at 1.46 to 1.49 Å, 1 Ca at 2.72 Å and 4 Hf at 2.80 to 3.30 Å. One O lies between the sites, with 1 S at 1.46 Å, 8 O at 2.26 to 2.90 Å and 3 Hf at 2.26 to 2.74 Å. One Ca lies 0.48 Å from a 7-fold site of Hf, with 6 O at 2.13 to 2.46 Å and 1 S at 2.72 Å. A 3-fold site of O is empty, 2.40 Å from the S, 1.08 Å from the O and 3.94 Å from the Ca. A 3-fold site of O is empty, 3.23 Å from the S, 4.34 Å from the O and 2.37 Å from the Ca. The two empty sites are 5.17 Å apart. Of the host's other atoms, these have drawn apart: O–Hf from 2.16 to 3.18 Å.", "energy_eV": {"HSE06": 13567.365}, "of_which_Kumagai_Oba_correction_eV": 3.056, "nearest_atoms": ["S -0.82 -0.51 0.30", "O -0.53 0.51 1.30", "Ca 1.72 -0.32 -0.69", "O 0.04 -1.68 0.10", "O -0.66 0.27 -0.95", "O -2.12 -1.15 0.65", "O 2.79 -1.73 -1.87", "O 2.52 1.18 -1.97", "O 2.08 1.14 0.83", "Hf 1.03 2.58 1.96", "Hf -2.19 -0.09 2.71", "O 2.41 -1.61 1.05", "O -3.03 1.07 0.89", "Hf 1.88 -2.82 -3.40", "Hf -1.80 2.38 -0.26", "Hf -1.48 -0.01 -3.03", "O 0.03 3.00 0.13", "O -0.46 -1.35 2.83", "O 0.87 -1.79 -4.91", "O 0.01 1.21 -3.47", "O -1.21 0.80 4.13", "O -0.41 3.86 2.70", "O 0.00 -3.60 -3.48", "O -2.22 -1.67 -1.74", "O 1.46 1.06 3.34", "O -2.70 3.68 0.97"], "next_state_found": {"method": "HSE06", "higher_by_eV": {"HSE06": 0.17}, "net_spin_μB": 0, "structure": "One S lies between the sites, with 5 O at 1.50 to 1.64 Å and 5 Hf at 2.72 to 3.06 Å. One O lies between the sites, with 1 S at 1.50 Å, 5 O at 2.21 to 2.57 Å, 1 Hf at 2.27 Å and 1 Ca at 2.37 Å. One Ca lies on a 7-fold site of Hf, with 7 O at 2.17 to 2.89 Å and 1 S at 3.15 Å. A 3-fold site of O is empty, 2.90 Å from the S, 1.41 Å from the O and 2.27 Å from the Ca. A 3-fold site of O is empty, 2.87 Å from the S, 3.90 Å from the O and 4.67 Å from the Ca. The two empty sites are 5.17 Å apart. Of the host's other atoms, these have drawn apart: O–Hf from 2.16 to 2.94 Å."}}, {"method": "HSE06", "charge": 5, "stable_for_fermi_levels_eV": null, "net_spin_μB": 1, "structure": "One S lies between the sites, with 3 O at 1.52 to 1.55 Å, 3 Hf at 2.65 to 2.97 Å and 1 Ca at 2.77 Å. One Ca lies 0.47 Å from a 7-fold site of Hf, with 6 O at 2.14 to 2.41 Å and 1 S at 2.77 Å. A 3-fold site of O is empty, 2.84 Å from the S and 2.13 Å from the Ca. Those two atoms are 2.77 Å apart. Of the host's other atoms, these have drawn apart: Hf–O from 2.04 to 2.74 Å, O–Hf from 2.16 to 3.14 Å and Hf–O from 2.14 to 2.78 Å. Its largest moments, in μB, are 0.76 on O and 0.16 on O.", "energy_eV": {"HSE06": 13568.131}, "of_which_Kumagai_Oba_correction_eV": 1.744}, {"method": "HSE06", "charge": 4, "stable_for_fermi_levels_eV": [0.39, 1.4], "net_spin_μB": 0, "structure": "One S lies between the sites, with 3 O at 1.53 to 1.55 Å, 3 Hf at 2.64 to 3.00 Å and 1 Ca at 2.75 Å. One Ca lies 0.39 Å from a 7-fold site of Hf, with 6 O at 2.08 to 2.33 Å and 1 S at 2.75 Å. A 3-fold site of O is empty, 2.91 Å from the S and 2.18 Å from the Ca. Those two atoms are 2.75 Å apart. Of the host's other atoms, these have drawn apart: O–Hf from 2.16 to 3.15 Å and Hf–O from 2.14 to 2.87 Å.", "energy_eV": {"HSE06": 13568.147}, "of_which_Kumagai_Oba_correction_eV": 1.1, "nearest_atoms": ["S -0.37 -1.58 -0.62", "Ca 1.17 0.38 0.53", "O -0.35 -1.30 0.88", "O 0.04 -0.27 -1.32", "O -1.90 -1.43 -0.82", "O -2.63 1.41 -0.51", "O 1.76 1.78 1.95", "O 2.11 1.81 -0.86", "Hf -2.06 2.87 0.94", "O 2.07 -0.96 2.10", "O 2.49 -1.07 -0.73", "O -0.80 -3.86 0.06", "Hf -1.70 0.67 -2.09", "O -1.09 1.85 2.47", "O -0.31 -3.17 -2.60", "Hf 1.54 -2.16 -2.35", "Hf -2.21 -2.70 1.00", "O -0.22 3.68 0.99", "O -0.38 2.06 -2.49"], "next_state_found": {"method": "HSE06", "higher_by_eV": {"HSE06": 0.03}, "net_spin_μB": 0, "structure": "One Ca lies 0.51 Å from a 7-fold site of Hf, with 6 O at 2.13 to 2.36 Å and 1 S at 2.80 Å. One S lies between the sites, with 3 O at 1.52 to 1.58 Å, 3 Hf at 2.78 to 3.00 Å and 1 Ca at 2.80 Å. A 3-fold site of O is empty, 2.43 Å from the Ca and 2.85 Å from the S. Those two atoms are 2.80 Å apart."}}, {"method": "HSE06", "charge": 3, "stable_for_fermi_levels_eV": null, "net_spin_μB": 1, "structure": "One S lies between the sites, with 2 O at 1.57 to 1.58 Å, 3 Hf at 2.54 to 3.30 Å and 1 Ca at 2.79 Å. One Ca lies on a 7-fold site of Hf, with 6 O at 2.11 to 2.35 Å and 1 S at 2.79 Å. A 3-fold site of O is empty, 3.27 Å from the S and 2.11 Å from the Ca. Those two atoms are 2.79 Å apart. Its largest moments, in μB, are 0.45 on S, 0.17 on O, 0.11 on O and 0.10 on O.", "energy_eV": {"HSE06": 13570.026}, "of_which_Kumagai_Oba_correction_eV": 0.654}, {"method": "HSE06", "charge": 2, "stable_for_fermi_levels_eV": [1.4, 1.95], "net_spin_μB": 0, "structure": "One S lies between the sites, with 2 O at 1.62 to 1.63 Å, 4 Hf at 2.46 to 3.24 Å and 1 Ca at 2.81 Å. One Ca lies on a 7-fold site of Hf, with 6 O at 2.12 to 2.32 Å and 1 S at 2.81 Å. A 3-fold site of O is empty, 3.24 Å from the S and 2.14 Å from the Ca. Those two atoms are 2.81 Å apart.", "energy_eV": {"HSE06": 13570.956}, "of_which_Kumagai_Oba_correction_eV": 0.254, "nearest_atoms": ["S 0.28 -1.78 0.57", "Ca -1.10 0.44 -0.46", "O 0.10 -0.38 1.35", "O 0.36 -1.23 -0.97", "O -1.70 1.87 -1.90", "O -2.10 1.92 0.86", "O -2.06 -0.84 -2.08", "O 2.89 1.87 0.71", "Hf 2.11 3.05 -0.91", "O -2.55 -0.92 0.73", "O 0.32 -3.01 2.53", "O 0.86 -3.92 -0.18", "Hf 1.77 0.72 1.96", "O 1.13 2.01 -2.44", "Hf 2.21 -2.37 -0.85", "Hf -1.54 -2.00 2.30", "O 2.73 -0.77 0.59", "O 0.40 2.12 2.40", "O 0.25 3.84 -1.00", "O -2.08 -3.47 0.85"], "next_state_found": {"method": "HSE06", "higher_by_eV": {"HSE06": 0.06}, "net_spin_μB": 0, "structure": "One S lies between the sites, with 2 O at 1.58 to 1.60 Å, 2 Hf at 2.49 to 2.93 Å and 1 Ca at 2.66 Å. One Ca lies on a 7-fold site of Hf, with 6 O at 2.14 to 2.50 Å and 1 S at 2.66 Å. A 3-fold site of O is empty, 1.18 Å from the S and 2.28 Å from the Ca. Those two atoms are 2.66 Å apart."}}, {"method": "HSE06", "charge": 1, "stable_for_fermi_levels_eV": null, "net_spin_μB": 1, "structure": "One S lies between the sites, with 2 O at 1.64 to 2.09 Å, 2 Hf at 2.50 to 2.60 Å and 1 Ca at 2.68 Å. One Ca lies on a 7-fold site of Hf, with 6 O at 2.15 to 2.42 Å and 1 S at 2.68 Å. A 3-fold site of O is empty, 1.47 Å from the S and 2.25 Å from the Ca. Those two atoms are 2.68 Å apart. Its largest moments, in μB, are 0.47 on S, 0.24 on O and 0.14 on O.", "energy_eV": {"HSE06": 13573.317}, "of_which_Kumagai_Oba_correction_eV": 0.04}, {"method": "HSE06", "charge": 0, "stable_for_fermi_levels_eV": [1.95, 2.72], "net_spin_μB": 0, "structure": "One Ca lies on a 7-fold site of Hf, with 6 O at 2.14 to 2.39 Å and 1 S at 2.67 Å. One S lies between the sites, with 1 O at 1.68 Å, 3 Hf at 2.52 to 2.69 Å and 1 Ca at 2.67 Å. A 3-fold site of O is empty, 2.32 Å from the Ca and 1.32 Å from the S. Those two atoms are 2.67 Å apart.", "energy_eV": {"HSE06": 13574.853}, "of_which_Kumagai_Oba_correction_eV": 0, "nearest_atoms": ["Ca -0.76 -0.91 -1.08", "S 0.66 0.94 0.20", "O 0.63 0.80 -1.47", "O -1.42 -2.31 -2.56", "O 1.20 -1.85 -0.64", "O -1.86 -2.34 0.23", "Hf 1.99 -1.21 1.10", "Hf -1.29 1.61 1.65", "O -1.79 0.42 -2.72", "O -2.27 0.50 0.10", "O -0.26 0.66 3.23", "O 0.50 2.74 2.01", "O 3.15 0.41 -0.11", "Hf 2.39 1.97 -1.43", "O 0.60 -2.48 1.89", "O 1.14 3.52 -0.79", "O 2.49 0.34 2.50"], "next_state_found": {"method": "HSE06", "higher_by_eV": {"HSE06": 0.07}, "net_spin_μB": 0, "structure": "One Ca lies on a 7-fold site of Hf, with 6 O at 2.15 to 2.44 Å and 1 S at 2.55 Å. One S lies between the sites, with 1 O at 1.68 Å, 2 Hf at 2.47 to 2.56 Å and 1 Ca at 2.55 Å. A 3-fold site of O is empty, 2.28 Å from the Ca and 1.38 Å from the S. Those two atoms are 2.55 Å apart."}}, {"method": "HSE06", "charge": -1, "stable_for_fermi_levels_eV": null, "net_spin_μB": 1, "structure": "One Ca lies on a 7-fold site of Hf, with 6 O at 2.19 to 2.39 Å and 1 S at 2.90 Å. One S lies between the sites, with 8 O at 2.36 to 3.00 Å, 3 Hf at 2.43 to 2.75 Å and 1 Ca at 2.90 Å. A 3-fold site of O is empty, 2.20 Å from the Ca and 1.03 Å from the S. Those two atoms are 2.90 Å apart. Its largest moments, in μB, are 0.58 on S and 0.27 on O.", "energy_eV": {"HSE06": 13578.055}, "of_which_Kumagai_Oba_correction_eV": 0.15}, {"method": "HSE06", "charge": -2, "stable_for_fermi_levels_eV": [2.72, 5.69], "net_spin_μB": 0, "structure": "One Ca lies on a 7-fold site of Hf, with 6 O at 2.20 to 2.43 Å and 1 S at 2.70 Å. One S lies 0.90 Å from a 3-fold site of O, with 3 Hf at 2.38 to 2.83 Å, 8 O at 2.65 to 3.03 Å and 1 Ca at 2.70 Å. Those two atoms are 2.70 Å apart.", "energy_eV": {"HSE06": 13580.288}, "of_which_Kumagai_Oba_correction_eV": 0.482, "nearest_atoms": ["Ca -0.22 -0.15 -1.32", "S 0.22 0.15 1.32", "O 0.97 1.57 -2.01", "O 1.73 -1.16 -0.96", "O -0.95 -1.64 -2.83", "O -1.43 -1.77 -0.09", "Hf -0.83 2.28 1.39", "O -1.44 1.04 -3.01", "Hf 2.45 -0.62 0.88", "O -1.92 1.20 -0.22", "O 1.27 -2.28 1.51", "O -0.12 1.77 3.51", "Hf -1.04 -0.02 3.86", "O -1.77 -1.56 2.53", "O -2.33 1.03 2.36"], "next_state_found": {"method": "HSE06", "higher_by_eV": {"HSE06": 0.18}, "net_spin_μB": 0, "structure": "One Ca lies 0.33 Å from a 7-fold site of Hf, with 6 O at 2.18 to 2.55 Å and 1 S at 2.44 Å. One S lies 0.75 Å from a 3-fold site of O, with 3 Hf at 2.35 to 2.99 Å, 1 Ca at 2.44 Å and 7 O at 2.72 to 3.00 Å. Those two atoms are 2.44 Å apart."}}, {"method": "HSE06", "charge": -3, "stable_for_fermi_levels_eV": null, "net_spin_μB": 1, "structure": "One Ca lies on a 7-fold site of Hf, with 6 O at 2.20 to 2.43 Å and 1 S at 2.70 Å. One S lies 0.89 Å from a 3-fold site of O, with 3 Hf at 2.37 to 2.84 Å, 8 O at 2.63 to 3.04 Å and 1 Ca at 2.70 Å. Those two atoms are 2.70 Å apart. Its largest moments, in μB, are 0.34 on Hf.", "energy_eV": {"HSE06": 13586.104}, "of_which_Kumagai_Oba_correction_eV": 0.936}, {"method": "HSE06", "charge": -4, "stable_for_fermi_levels_eV": null, "net_spin_μB": 0, "structure": "One S lies 0.88 Å from a 3-fold site of O, with 3 Hf at 2.37 to 2.85 Å, 8 O at 2.61 to 3.05 Å and 1 Ca at 2.70 Å. One Ca lies on a 7-fold site of Hf, with 6 O at 2.20 to 2.42 Å and 1 S at 2.70 Å. Those two atoms are 2.70 Å apart.", "energy_eV": {"HSE06": 13592.218}, "of_which_Kumagai_Oba_correction_eV": 1.57}], "search": {"charges_tried": [-6, -5, -4, -3, -2, -1, 0, 1, 2, 3, 4, 5, 6, 7, 8], "r2SCAN_relaxations_in_the_small_cell": 964, "r2SCAN_relaxations_in_the_main_cell": 106, "HSE06_relaxations": 48}, "host_crystal": {"lattice": "relaxed in r²SCAN", "primitive_cell_Å": ["5.1140 0.0000 -0.0063", "0.0000 5.1815 0.0000", "-0.8642 0.0000 5.2243"], "atoms_Å": ["Hf 0.8923 0.2168 1.5230", "Hf 3.3574 4.9648 3.6950", "Hf 3.7896 2.8075 1.0828", "Hf 0.4602 2.3740 4.1351", "O -0.1845 3.8465 2.7241", "O 4.4343 1.3350 2.4938", "O 4.0022 1.2557 5.1060", "O 0.2476 3.9258 0.1120", "O 1.6318 0.8613 3.4243", "O 2.6180 4.3202 1.7937", "O 2.1859 3.4521 4.4058", "O 2.0639 1.7294 0.8121"], "static_permittivity_in_r2SCAN_xx_yy_zz": [19.8, 18.3, 15.0], "supercells": {"small": {"atoms": 96, "nearest_image_Å": 10.6}, "main": {"atoms": 144, "nearest_image_Å": 12.4, "matrix": [[-1, 2, -1], [1, 2, 1], [2, -1, -1]], "k_point": [0.23, -0.23, -0.208]}, "large": {"atoms": 288, "nearest_image_Å": 15.9}}}, "notes_on_the_results": {"notes_with_values_in_HSE06_unless_they_name_another_method": ["Ca_Hf–S_O(+6) has more of the host's atoms off their sites than at -2, so its further carriers may be held by the rearranged host as much as by the defect.", "Ca_Hf–S_O(+6) has a charge correction of 3.1 eV, so its energy is less sure.", "Ca_Hf–S_O(+6) fits a point charge poorly, so its correction may be off by 0.3 eV, by a rough estimate.", "Ca_Hf–S_O(+4) fits a point charge poorly, so its correction may be off by 0.2 eV, by a rough estimate.", "Ca_Hf–S_O(+6) has a state in which atoms of the host have joined or left their sites, which isn't counted, whether the host or a guest holds the further holes. It would lie under the less positive charges for a Fermi level below 0.54 eV. The state that is given lies 0.29 eV above it.", "Ca_Hf(0) has more of the host's atoms off their sites than at -2, so its further carriers may be held by the rearranged host as much as by the defect.", "Ca_Hf(+1) has a state in which atoms of the host have joined or left their sites to take the further holes, which isn't counted. It would lie under the less positive charges for a Fermi level below 0.74 eV.", "Ca_Hf(+2) has a state in which atoms of the host have joined or left their sites to take the further holes, which isn't counted. It would lie under the less positive charges for a Fermi level below 0.63 eV.", "S_O(+8) moves, in r²SCAN, by -0.21 eV in the large cell, so its energy isn't converged with the size.", "S_O(+8) has a charge correction of 6.5 eV, so its energy is less sure.", "S_O(+8) fits a point charge poorly, so its correction may be off by 0.3 eV, by a rough estimate.", "S_O(+6) has more of the host's atoms off their sites than at 0, so its further carriers may be held by the rearranged host as much as by the defect.", "S_O(+6) has a charge correction of 3.7 eV, so its energy is less sure.", "S_O(+6) fits a point charge poorly, so its correction may be off by 0.2 eV, by a rough estimate.", "S_O(+6) has a state in which atoms of the host have joined or left their sites, which isn't counted, whether the host or a guest holds the further holes. It would lie under the less positive charges for a Fermi level below 1.60 eV. The state that is given lies 1.44 eV above it.", "In HSE06 the host traps a hole by itself, 0.10 eV from the band's edge, so a further one that a defect holds no more than 0.05 eV deeper isn't counted."]}, "run_times": ["search of many r²SCAN relaxations, four at a time, in the small cell, 18 runs (96 atoms): 1,890 to 5,301 s each on 16 vCPUs (AMD EPYC, Intel Xeon).", "r²SCAN relaxation, in the main cell, 115 runs: 79 to 836 s each on 8 vCPUs (AMD EPYC, Intel Xeon).", "HSE06 band edges, in the primitive cell (12 atoms): 17 s on 32 vCPUs (AMD EPYC).", "r²SCAN band edges, in the primitive cell, 2 runs (12 atoms): 8 to 42 s each on 32 vCPUs (AMD EPYC).", "HSE06 relaxation, in the main cell, 49 runs: 7 to 34 s each on one H100.", "r²SCAN relaxation, in the large cell: 94 s on 32 vCPUs (AMD EPYC).", "r²SCAN relaxation, in the large cell, 7 runs: 7 to 21 s each on one H100.", "PBE0 relaxation, in the main cell, 8 runs: 6 to 22 s each on one H100.", "PBE0 band edges, in the primitive cell (12 atoms): 15 s on 32 vCPUs (AMD EPYC)."]}